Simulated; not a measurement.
{"film": "amorphous In–Ga–Zn oxide (In:Ga:Zn = 2:2:1)", "defect": "one added H", "method": "Plane-wave PAW DFT in VASP 6.6.1, with the potentials In_d, Ga_d_GW, Zn, O and H, at 450 eV, in a periodic amorphous cell of about 72 metal atoms, made self-consistent at the one k-point (¼, ¼, ¼). Each run begins with a rough one in PBEsol, which in a charged cell gives a BRMIX warning, as it starts from neutral atoms. Every run is a single point at a structure that r²SCAN relaxed in our DFT code, in a cell that a learned potential had quenched. A defect's structure is a minimum from a search about one site. It needn't be the lowest there, nor its charge the stable one. The cell has one defect for about 100 O, and a uniform background cancels any charge. Its O are matched to the perfect film's by the least movement, which also names any vacant site, and a distance from the defect is from the nearest of that site and its H. r²SCAN and LAK are meta-GGAs, and HSE06 is a screened hybrid. A quadrupole coupling, as NMR sees it, is C_Q = eQV_zz/h, where V_zz is the largest principal value in size of the electric field gradient at the nucleus, with the atoms at rest and no spin. η is that tensor's asymmetry, from 0 to 1, and near 1 the sign of C_Q means little. Q is 2.85783 for ²H, −25.58 for ¹⁷O, 772 for ¹¹⁵In, 107 for ⁷¹Ga and 122 for ⁶⁷Zn, in mb (Pyykkö, Mol. Phys. 116, 1328, 2018), the last good to 8%. The cores are frozen, so their polarisation is left out. The atoms described are any H, any hydroxyl's O, the nearest metal to any H on metal and, where electrons are trapped, the nearby metal or pair of metals whose spheres gain most s electrons in r²SCAN. Beside an H, those must also match the metals that hold the electrons in our DFT code. If that leaves no O or no metal, the most changed one is added, which is that within 4 Å whose 1s level the defect moves most, up or down. In, Ga and Zn count as bonded to O within 2.65, 2.35 and 2.5 Å, and to H within 2.45, 2.2 and 2.25, and H to O within 1.3.", "film's_making": "The film is modelled by 8 cubic, periodic and stoichiometric cells of 168 atoms, with no surface and no hydrogen of their own. A learned potential cooled each from a melt, at 10 K/ps from 1,900 to 700 K, at no pressure. r²SCAN relaxed the cells to zero pressure, though a cube keeps a shear stress of about 1 GPa, and aged them: it put a vacancy (neutral, and +2) or a proton at each O, or a hydride beside each metal atom, relaxed, undid that and relaxed again, and kept any form that was over 0.04 eV lower with no O–O or metal–metal bond. A wider search can still find lower ones. A sputtered or ALD film isn't made so, and its structure may differ.", "known_errors": "Against PySCF's r²SCAN with all electrons in 11 small molecules, the gradients at In, Ga and Zn were on average 10 to 12% too small with the usual potentials, and 2 to 4% with semicore ones, which free the next s and p shells. With either they were about 4% too small at O, and 3% too large at H. In four cells of amorphous InGaZnO₄, semicore potentials raised In's by 10%, Ga's by 9% and Zn's by 4%. No value here is corrected for that. In five defects' cells with the usual potentials, a cutoff of 600 eV or four k-points moved an element's in r²SCAN by under 1% on average. No larger cell was tried, and no second code has repeated a film.", "lab_check": "Against seven measured couplings of Zn, Ga and O in crystalline oxides and hydroxides, r²SCAN's median miss was 20%, which misses our bar of 15%, LAK's 20% and HSE06's 18%. r²SCAN's were 20 to 26% too small at three Ga, 43% at the one Zn, and up to 17% too large at three O. With semicore potentials, which we tried afterwards, its median miss was 18%. We found none at In or H, or in a film.", "series": "Quadrupole couplings: added H atoms in amorphous In–Ga–Zn oxide (In:Ga:Zn = 2:2:1)", "cell": {"name": "cell 3, site 160", "atoms_with_no_defect": "In28 Ga28 Zn14 O98", "side_Å": 12.84, "film's_density_g/cm³": 5.88}, "charge": "−1", "hydrogen_is": "a hydroxyl", "atoms_within_4_Å_of_the_defect_or_described_below,_by_their_numbers_in_this_cell,_xyz_in_Å": "H 168: 0.00 0.00 0.00; O 99: -0.21 0.36 0.90; O 75: 0.53 -0.68 -1.40; Zn 65: -1.86 1.32 0.78; Ga 42: 1.54 0.94 -1.68; In 8: -0.48 -1.33 2.04; O 156: 2.59 0.76 -0.09; In 26: 1.14 -2.67 -0.86; O 95: 0.24 -2.92 0.95; O 141: -3.10 -0.24 0.39; O 91: -1.84 2.37 -0.92; Ga 54: -0.63 -0.95 -2.96; O 160: -1.80 -1.94 -1.87; O 102: 1.26 2.74 -1.54; Ga 53: -3.22 -0.88 -1.33; O 122: -0.57 0.88 -3.47; O 146: -0.62 0.08 3.68; Ga 50: 3.77 -0.65 -0.08; O 109: -2.27 -2.33 2.12; O 134: 3.14 -2.40 -0.42; In 12: 2.67 -0.27 -3.67", "about_this_form": ["A wider search in r²SCAN has since found a lower form at this site and charge.", "In r²SCAN this form's highest filled level lies over the conduction edge or within 0.3 eV of it, so in a larger cell the band may take its electrons.", "Its H is bonded as at charge +1, and metals nearby trap the two further electrons. Except in Ga-rich films with no In, such forms nearly always lie over their site's form at +1 in HSE06, even with the Fermi level at the conduction edge."], "nuclei": [{"nucleus": "²H of atom 168", "is": "a hydroxyl's H", "neighbours_(and_how_many_O_each_metal_has)": "nearest O at 0.991 and 1.64 Å; its O has Zn at 1.92 Å (4 O), In at 2.06 Å (5 O)", "C_Q_MHz": {"r²SCAN": 0.208, "LAK": 0.207, "HSE06": 0.209}, "η": {"r²SCAN": 0.09, "LAK": 0.09, "HSE06": 0.09}}, {"nucleus": "¹⁷O of atom 99", "is": "a hydroxyl's O", "neighbours_(and_how_many_O_each_metal_has)": "Zn at 1.92 Å (4 O), In at 2.06 Å (5 O); H at 0.991 Å", "from_the_defect_Å": 0.99, "in_the_perfect_film": "Ga at 1.83 Å (4 O), Zn at 1.91 Å (4 O), In at 2.06 Å (5 O)", "moved_from_there_Å": 0.36, "in_the_perfect_film_in_r²SCAN": {"C_Q_MHz": 5.81, "η": 0.64}, "C_Q_MHz": {"r²SCAN": 4.82, "LAK": 4.7, "HSE06": 4.95}, "η": {"r²SCAN": 0.73, "LAK": 0.85, "HSE06": 0.71}}, {"nucleus": "¹¹⁵In of atom 12", "is": "a metal with a share of the trapped electrons", "neighbours": "O at 2.11, 2.21, 2.27 and 2.27 Å; nearest metal Ga at 2.58 Å", "from_the_defect_Å": 4.55, "in_the_perfect_film": "O at 2.06, 2.12, 2.13, 2.13 and 2.26 Å; nearest metal In at 3.09 Å", "moved_from_there_Å": 0.39, "s_electrons_gained_in_r²SCAN": 0.16, "in_the_perfect_film_in_r²SCAN": {"C_Q_MHz": 282, "η": 0.61}, "C_Q_MHz": {"r²SCAN": -330, "LAK": -342, "HSE06": -360}, "η": {"r²SCAN": 0.49, "LAK": 0.46, "HSE06": 0.47}}, {"nucleus": "⁷¹Ga of atom 42", "is": "a metal with a share of the trapped electrons", "neighbours": "O at 1.83, 1.92 and 1.93 Å; nearest metal In at 2.58 Å", "from_the_defect_Å": 2.47, "in_the_perfect_film": "O at 1.83, 1.84, 1.86 and 1.91 Å; nearest metal Zn at 3.17 Å", "moved_from_there_Å": 1.1, "s_electrons_gained_in_r²SCAN": 0.1, "in_the_perfect_film_in_r²SCAN": {"C_Q_MHz": -14.6, "η": 0.26}, "C_Q_MHz": {"r²SCAN": 22.6, "LAK": 23.1, "HSE06": 23.2}, "η": {"r²SCAN": 0.9, "LAK": 0.85, "HSE06": 0.88}}], "other_atoms_within_4_Å": {"columns": "the atom (and its neighbours), its distance from the defect in Å, C_Q in MHz in the perfect film in r²SCAN, the same here in r²SCAN, LAK and HSE06, and η here in r²SCAN", "rows": ["O 75 (InGa2, was In2Ga2) 1.64 -2.41 3.88 3.67 4.16 0.97", "Zn 65 (4 O) 2.41 -25.3 -23.6 -23.6 -24.6 0.20", "In 8 (5 O) 2.48 163 -161 -160 -172 0.78", "O 156 (Ga2Zn) 2.70 4.92 4.88 4.60 5.04 0.16", "In 26 (5 O) 3.03 194 118 116 -122 0.99", "O 95 (In3) 3.08 4.84 4.49 4.05 4.79 0.41", "O 141 (Ga2Zn) 3.13 5.28 5.65 5.29 5.83 0.61", "O 91 (In3Zn) 3.14 1.34 1.22 1.10 1.31 0.61", "Ga 54 (5 O) 3.17 -20.0 -16.0 -16.1 -16.5 0.80", "O 160 (Ga3) 3.24 5.34 5.79 5.45 5.97 0.34", "O 102 (In2Ga) 3.39 5.52 5.37 4.97 5.61 0.42", "Ga 53 (4 O) 3.59 12.0 11.0 10.8 11.2 0.28", "O 122 (In2Ga) 3.62 4.36 3.52 3.38 3.68 0.05", "O 146 (InGa2) 3.73 4.28 4.02 -3.83 4.10 0.98", "Ga 50 (5 O) 3.82 -8.4 -9.7 -9.8 -10.2 0.33", "O 109 (In2Ga) 3.88 4.56 4.79 4.38 5.03 0.42", "O 134 (InGa2) 3.97 5.60 5.75 5.33 6.01 0.24"]}, "run_times": ["r²SCAN ground state, with core levels and field gradients, in VASP, 2 runs (168 to 169 atoms): 487 to 775 s each on 16 vCPUs (AMD EPYC).", "LAK ground state, with core levels and field gradients, in VASP (169 atoms): 557 s on 16 vCPUs (AMD EPYC).", "HSE06 ground state, with core levels and field gradients, in VASP (169 atoms): 3,523 s on 16 vCPUs (AMD EPYC)."]}